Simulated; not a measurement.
{"formula": "CaSc(BO3)2", "space_group": "R-3", "property": "band gap", "method": {"name": "HSE06, without phonons or spin–orbit coupling", "program": "dft", "known_error": "In our tests HSE06 and r²SCAN disagreed on which magnets are half-metals, as on Co₂MnSi and Co₂FeSi, and we have no test of one spin's gap against measurement."}, "notes": ["HSE06 exaggerates a metal's splitting of the spins, and can make a half-metal of one that really has no such gap, or no moments.", "The calculation keeps the crystal's symmetry, so it could miss a gap that needs orbitals or charges to order, or atoms to pair.", "The remaining notes are on the crystal's structure and ground state.", "r²SCAN can give a metal moments that are too large, or that the real one lacks, and can choose the wrong order."], "caution": "The crystal's structure or ground state is in some doubt; see the notes after the results.", "values": {"band_gap_eV": 0.0, "gap_of_one_spin_eV": 7.38, "sizes_of_the_largest_moments_within_atomic_spheres_μB": {"O": 0.12}}, "structure": {"cell": {"a": 4.898, "c": 16.322}, "sites": [["Ca", "3a", 0, 0, 0], ["Sc", "3b", 0, 0, 0.5], ["B", "6c", 0, 0, 0.2431], ["O", "18f", 0.0276, 0.2919, 0.244]], "relaxed_in": "r²SCAN", "starting_structure": "a calculated one from the Alexandria database"}, "ground_state": {"method": "r²SCAN", "program": "dft", "energy_above_hull_meV_per_atom": 113, "band_gap_eV": 0.0, "magnetic_order": "ferromagnetic", "kind_of_order_is_decided_in_this_method": false}, "notes_on_the_results": {"notes": ["It is a half-metal in HSE06: the majority spin has a gap of 7.38 eV, with the Fermi level about 1.1 eV above the gap's lower edge.", "In r²SCAN it is a half-metal too.", "The remaining notes are on the crystal's structure and ground state.", "The magnetic order is undecided, since a rougher run with opposed spins, which are slight within the atomic spheres, ended near or below parallel spins and wasn't followed up.", "The crystal's carriers and moments are those of holes in its anions' p bands. A functional without exact exchange spreads such holes too far, and so can a hybrid on the same symmetric structure. A real crystal would probably trap them, on single anions or in bonds between two, and not be a magnetic metal."]}, "run_times": {"this_property": ["HSE06 single point with band energies (10 atoms, 196 k-points, bands at 6 k-points, spin-polarised): 45 s on 16 vCPUs (AMD EPYC)."]}}